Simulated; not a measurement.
{"formula": "BaCrS2", "space_group": "P4/nmm", "property": "magnetic ground state among collinear orders", "method": {"name": "r²SCAN", "program": "dft", "known_error": "On metals of V to Ni other than oxides and halides in our tests, it told rightly whether a magnet has a net moment or is an antiferromagnet in 82 of 96, made strong magnets' net moments 14% too large on average, and gave moments to 13 of 22 that have no magnetic order. Its competing phases and elements may have used one too. Put on one zero, their energies agreed within 0.13 meV per atom in nine of ten, but about one magnetic run in fifty ended in another state."}, "notes": ["The moments are spins alone, and a site's is that within a sphere whose radius is about 0.4 of its atom's shortest bond.", "A label such as S1 counts that element's sites, in the structure's order.", "r²SCAN can give a metal moments that are too large, or that the real one lacks, and can choose the wrong order.", "r²SCAN puts the magnetic metals Cr, Fe and Co too low in energy beside many of their compounds, so this crystal's energy above the hull may be too high."], "caution": "Some of these results are doubtful; see the notes after them.", "structure": {"origin_choice": 2, "cell": {"a": 4.615, "c": 9.147}, "sites": [["Ba", "2c", 0.25, 0.25, 0.3114], ["Cr", "2c", 0.25, 0.25, 0.9158], ["S", "2a", 0.75, 0.25, 0], ["S", "2c", 0.25, 0.25, 0.6512]], "relaxed_in": "r²SCAN", "starting_structure": "a measured one from the Crystallography Open Database"}, "values": {"magnetic_order": "antiferromagnetic", "kind_of_order_is_decided_in_this_method": false, "net_moment_μB_per_formula_unit": 0.0, "site_moments_μB": {"Cr": [3.31, -3.31], "S1": [0.05, -0.05]}, "list_of_orders": [{"order": "the ground state's order (spins opposed in none of the Cr–Cr pairs at 3.61 Å, none at 4.62 Å and all at 8.29 Å)", "energy_meV_per_magnetic_atom": -3.7}, {"order": "parallel spins", "energy_meV_per_magnetic_atom": 0}, {"order": "spins opposed in all of the Cr–Cr pairs at 3.61 Å, none at 4.62 Å and all at 8.29 Å", "energy_meV_per_magnetic_atom": 6.9}, {"order": "spins opposed in all of the Cr–Cr pairs at 3.61 Å, none at 4.62 Å and none at 8.29 Å", "energy_meV_per_magnetic_atom": 9.9}, {"order": "spins opposed in half of the Cr–Cr pairs at 3.61 Å, all at 4.62 Å and half at 8.29 Å", "energy_meV_per_magnetic_atom": 99}]}, "ground_state": {"method": "r²SCAN", "program": "dft", "energy_above_hull_meV_per_atom": 14}, "notes_on_the_results": {"notes": ["By their coarse meshes of k-points, the list's energies can be several meV off.", "The crystal's relaxation began in space group Pmmn with 8 atoms in the primitive cell, and ended within 0.03 Å of the higher symmetry of space group P4/nmm.", "The magnetic order is undecided, since the lowest states are too close to rank with confidence. One of them has a net moment of 4.0 μB per formula unit, and the values are for another. Spins are parallel out to 7.46 Å, and opposed in all of the Cr–Cr pairs at 8.28 Å and in all at 9.15 Å. The spins form (001) layers 1.5 to 7.6 Å apart, two up and two down. The pairs that S bridges at over 140° are Cr–S–Cr at 4.62 Å (143°), all parallel.", "This is the lowest state found from 11 collinear starts. The list's distances and energies, per Cr, are from rougher runs with fewer k-points, on the structure relaxed from parallel spins. With the two compared states relaxed and with the full k-points, this state lies 3.7 meV per Cr below parallel spins. The list leaves out further states, from +43 up.", "The Cr ions lie on a symmetry axis and, by a rough count from the net moment, may have their d level partly filled, and no run started from a Jahn–Teller distortion that alternates from ion to ion. So r²SCAN could have missed a gap that needs such a distortion, or an order of the orbitals or charges.", "The ground state's bands, in r²SCAN, touch or overlap only slightly, and that functional can close a real gap."]}}